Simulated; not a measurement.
{"formula": "C8H5N5", "space_group": "P-1", "property": "effective masses", "method": {"name": "r²SCAN+rVV10 without spin–orbit coupling or phonons, as the bare bands' conductivity masses, averaged over each edge's carriers at 300 K", "program": "The DFT code and BoltzTraP2 26.3.1"}, "notes": ["A carrier's mass is the harmonic mean over directions.", "The distance to the next band is the least at one k-point, among the states within 0.1 eV of the edge.", "Values are capped at 50 mₑ. A heavier mass is only rough, and the interpolation's noise can make it far too light.", "Coordinates of k are in the reciprocal axes of the conventional cell.", "The remaining notes are on the crystal's structure and ground state.", "In a crystal of molecules, the gap in r²SCAN+rVV10 was typically 35 to 45% narrower than by G₀W₀ in our tests."], "structure": {"cell": {"a": 6.444, "b": 6.449, "c": 10.089, "alpha": 79.81, "beta": 83.67, "gamma": 75.56}, "sites": [["C", "2i", 0.016, 0.1632, 0.1388], ["C", "2i", 0.0335, 0.7194, 0.7382], ["C", "2i", 0.1088, 0.7161, 0.9731], ["C", "2i", 0.207, 0.6204, 0.3767], ["C", "2i", 0.3597, 0.8298, 0.6146], ["C", "2i", 0.3727, 0.2952, 0.7832], ["C", "2i", 0.4101, 0.489, 0.7086], ["C", "2i", 0.403, 0.468, 0.3606], ["H", "2i", 0.0071, 0.4374, 0.2367], ["H", "2i", 0.0186, 0.9971, 0.8357], ["H", "2i", 0.061, 0.184, 0.3441], ["H", "2i", 0.1869, 0.1422, 0.1068], ["H", "2i", 0.2766, 0.9964, 0.5848], ["N", "2i", 0.0479, 0.7478, 0.3916], ["N", "2i", 0.2111, 0.6173, 0.0602], ["N", "2i", 0.2597, 0.6823, 0.6902], ["N", "2i", 0.3481, 0.1319, 0.8436], ["N", "2i", 0.4369, 0.2554, 0.4181]], "relaxed_in": "r²SCAN+rVV10", "starting_structure": "a measured one from the Crystallography Open Database"}, "values": {"electron_mass_mₑ": 6.4, "electron_masses_by_direction_mₑ": {"at 18° from [1−10]": 3.9, "at 16° from [11−1]": 5.3, "at 5° from [111]": 41}, "electron_density_of_states_mass_mₑ": 8.6, "effective_density_of_conduction_states_at_300_K_per_cm3": 6.3e+20, "conduction_bottom_at": "near k = (0.06, 0.11, −0.17)", "distance_to_the_next_conduction_band_eV": 0.01, "hole_mass_mₑ": 7.9, "hole_masses_by_direction_mₑ": {"along b": 3.0, "at 3° from [10−1]": 28, "at 29° from a": "over 50"}, "hole_density_of_states_mass_mₑ": 9.1, "effective_density_of_valence_states_at_300_K_per_cm3": 6.9e+20, "valence_top_at": "Γ", "distance_to_the_next_valence_band_eV": 0.13}, "ground_state": {"method": "r²SCAN+rVV10", "program": "dft", "energy_above_hull_meV_per_atom": 326, "magnetic_order": "none"}, "notes_on_the_results": {"notes": ["Holes, whose edge lies at Γ: 2.97 mₑ along b, 27.6 at 3° from [10−1] and 130 at 29° from a, with a harmonic mean of 7.87. Their density-of-states mass, with all bands and valleys, is 9.09 mₑ. At the edge's own wavevector, the next band lies 0.19 eV lower. Among the states within 0.1 eV of the edge, that vertical distance falls to about 0.13 eV.", "The remaining notes are on the crystal's structure and ground state.", "Its volume ends 7% smaller than in the measured structure from which it began. The calculation leaves out thermal and zero-point expansion."], "on_the_method": {"known_error": "We have no test on crystals of molecules or on bands as narrow as its electrons' and holes', whose masses depend strongly on the functional, and whose real carriers often hop as small polarons."}}, "run_times": {"this_property": ["r²SCAN+rVV10 single point with band energies, 6 runs (36 atoms, 24 k-points): from 8 s (bands at 48 k-points) to 29 s (bands at 320 k-points) on 16 vCPUs, summing to 1.8 min.", "BoltzTraP2, band interpolation and Boltzmann transport (36 atoms, 4 bands, 385 irreducible k-points): 5 s on 4 vCPUs (Intel Xeon).", "Together these used 29 vCPU-minutes."]}}